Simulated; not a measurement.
{"formula": "Cs2PtH6", "space_group": "Fm-3m", "property": "effective masses", "method": {"name": "r²SCAN without spin–orbit coupling or phonons, as the bare bands' conductivity masses, averaged over each edge's carriers at 300 K", "program": "The DFT code and BoltzTraP2 26.3.1", "known_error": "We have no test on bands as narrow as its holes', whose masses depend strongly on the functional, and whose real carriers often hop as small polarons, while in our tests the electrons' masses of 12 semiconductors were 8% off HSE06's."}, "notes": ["The distance to the next band is the least at one k-point, among the states within 0.1 eV of the edge.", "Spin–orbit coupling on its heavy atoms can change the masses markedly.", "Spin–orbit coupling splits a degenerate valence top, and in our tests on nine cubic crystals made the holes' density-of-states mass 1.8 times lighter.", "The remaining notes are on the crystal's structure and ground state.", "The gap in r²SCAN is typically 20 to 30% too narrow, by our tests.", "With spin–orbit coupling a gap in r²SCAN is usually too narrow, so it needn't be nearer the real one than the gap without."], "structure": {"cell": {"a": 8.978}, "sites": [["Cs", "8c", 0.25, 0.25, 0.25], ["Pt", "4a", 0, 0, 0], ["H", "24e", 0.1828, 0, 0]], "relaxed_in": "r²SCAN", "starting_structure": "a calculated one from the Materials Project"}, "values": {"electron_mass_mₑ": 0.96, "electron_density_of_states_mass_mₑ": 2.2, "effective_density_of_conduction_states_at_300_K_per_cm3": 8.1e+19, "conduction_bottom_at": "X", "distance_to_the_next_conduction_band_eV": 1.78, "hole_mass_mₑ": 3.1, "hole_density_of_states_mass_mₑ": 12, "effective_density_of_valence_states_at_300_K_per_cm3": 1.1e+21, "valence_top_at": "X", "distance_to_the_next_valence_band_eV": 0.0}, "ground_state": {"method": "r²SCAN", "program": "dft", "energy_above_hull_meV_per_atom": 0, "magnetic_order": "none"}, "notes_on_the_results": {"notes": ["Two bands meet at the valence top."]}, "run_times": {"this_property": ["r²SCAN single point with band energies, 3 runs (9 atoms, 4×4×4 k-mesh): from 6 s (bands at 20 k-points) to 10 s (bands at 93 k-points) on 4 vCPUs (AMD EPYC), summing to 24 s.", "r²SCAN single point with band energies, 2 runs (9 atoms, 4×4×4 k-mesh, bands at 320 k-points): 7 to 9 s each on 16 vCPUs (AMD EPYC).", "BoltzTraP2, band interpolation and Boltzmann transport (9 atoms, 4 bands, 217 irreducible k-points): 6 s on 4 vCPUs (AMD EPYC).", "Together these used 6.3 vCPU-minutes."]}}